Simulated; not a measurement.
{"material": "amorphous Si₇₇N₂₃ at 2.250 g/cm³", "family": "covalent amorphous films", "design": {"base": "Si", "second": "N", "second_percent": 23, "third": null, "third_percent": 0, "fourth": null, "fourth_percent": 0, "packing": 89}, "nominal_atomic_percent": {"N": 23.0, "Si": 77.0}, "method": "One cell of this glass, which learned potentials quenched from the melt and DFT then relaxed. One cell's values scatter about the glass's. Springs hindered gas molecules from forming while it was hot, and where there is Si they also hinder any O from bonding to C or H. The density is an input. So fast a quench leaves far more dangling bonds than a real film has, and the composition may really crystallise or unmix. VASP then calculated the cells in r²SCAN+rVV10 at one k-point, without spin. A cell counts as relaxed if no force is over 0.15 eV/Å. A learned potential proposes how the ions follow a strain or a field, and directions in which it slides are pinned. That can leave one cell's modulus a fifth too high. The moduli are Voigt's averages, an upper bound. Neighbours are counted within 0.4 Å of the sum of their covalent radii but not across four-membered rings, and their means are over the atoms other than hydrogen. The mean bond length averages each kind of bond's median, and leaves out bonds to hydrogen. The formation energy is from the elements' crystals and molecules, whose runs had their own cutoff and k-meshes, with no correction. The electrons' responses are plain r²SCAN's. The spectrum is of independent electrons on a finer mesh, with the empty bands raised by HSE06's shift. The index is at 633 nm, from ε∞ in a finite field, with that spectrum's dispersion. A defect's absorption can pull a cell's index below √ε∞.", "check_against_measurements": {"summary": "Against measurements on deposited films, at their measured densities, this method's mean error, and its root-mean-square error in a change, were: Young's modulus 15% high and 31% (9 cases, and 4 with no value); index 31% high and 76% (10 cases, and 7 with no value); dielectric constant κ 4% low and 23% (13 cases, and 1 with no value). Over amorphous materials of all sorts, they were 1% high and 2% for 50 bond lengths, and 1% high and 13% for 53 coordination numbers. The index did no better than predicting no change. No formation energy or thermal conductivity was compared.", "properties": {"Young's modulus": {"bar": "missed, with an error in a change of 31%, against a bar of 22% and 143% for predicting no change", "least_change_taken_as_resolved": "37%"}, "dielectric constant κ": {"bar": "missed, with an error in a change of 23%, against a bar of 15% and 40% for predicting no change", "least_change_taken_as_resolved": "27%"}, "mean bond length": {"bar": "missed, with an error in a change of 2.7% among films, against a bar of 2% and 22% for predicting no change", "least_change_taken_as_resolved": "4%"}, "mean coordination number": {"bar": "missed, with an error in a change of 13% (15% among films), against a bar of 10% and 69% for predicting no change", "least_change_taken_as_resolved": "17%"}}, "failed": {"refractive index": "an error in a change of 76%, against a bar of 3.5% and 18% for predicting no change"}}, "atoms_in_the_cell": {"N": 24, "Si": 79}, "density_g_per_cm3": 2.25, "youngs_modulus_gpa": 122.357, "mean_coordination": 3.67, "mean_bond_length_angstrom": 2.17, "formation_energy_ev_per_atom": -0.168, "pressure_gpa": -5.96, "bulk_modulus_gpa": 65.943, "shear_modulus_gpa": 51.378, "hse06_gap_between_levels_at_gamma_ev": 0.489, "failures": ["It gave no response to a field. Its ε∞ was very uneven or far too large, as a level in the gap can make it, and is left out."], "structure_from_the_learned_potential": {"cubic_cell_side_angstrom": 12.354, "positions_angstrom": {"N": [[2.053, 2.202, 12.218], [0.309, 3.361, 1.574], [7.6, 3.078, 2.073], [3.792, 6.359, 3.451], [6.047, 7.941, 4.117], [9.396, 4.724, 3.299], [2.895, 4.445, 1.312], [7.123, 0.358, 3.243], [3.337, 10.062, 7.571], [3.563, 8.629, 5.241], [5.339, 10.659, 4.127], [6.635, 5.3, 3.527], [1.093, 5.607, 3.11], [0.879, 4.864, 11.621], [0.645, 11.691, 2.932], [6.961, 2.781, 4.841], [7.518, 9.767, 2.525], [8.743, 7.343, 3.632], [5.97, 9.622, 6.563], [8.43, 9.073, 5.378], [4.906, 0.995, 4.821], [2.674, 11.376, 5.052], [5.386, 11.468, 1.419], [4.927, 3.077, 2.801]], "Si": [[4.367, 11.758, 5.118], [8.461, 5.017, 9.366], [2.555, 5.453, 6.954], [0.44, 3.96, 3.183], [4.955, 8.283, 11.578], [6.68, 1.049, 4.805], [9.9, 6.331, 10.82], [10.213, 12.128, 4.782], [10.413, 8.412, 9.664], [8.172, 8.998, 9.011], [7.699, 9.938, 6.724], [6.38, 11.127, 2.804], [10.137, 3.205, 12.168], [7.021, 9.55, 11.337], [1.367, 9.754, 12.194], [8.454, 6.698, 0.559], [6.217, 11.623, 12.197], [5.713, 0.197, 8.71], [1.241, 12.29, 4.551], [1.535, 2.81, 8.74], [9.372, 1.097, 8.468], [3.359, 10.12, 10.901], [11.963, 11.765, 6.304], [2.589, 5.918, 2.221], [11.478, 10.238, 10.923], [5.5, 6.593, 3.112], [1.053, 3.523, 6.554], [1.632, 7.04, 8.647], [8.175, 1.386, 2.227], [4.398, 3.501, 1.16], [4.863, 10.901, 7.21], [11.385, 12.13, 8.75], [7.629, 8.623, 3.851], [10.118, 10.817, 0.602], [2.522, 9.864, 6.016], [11.927, 7.876, 7.828], [3.248, 8.864, 8.853], [2.462, 7.612, 0.297], [3.689, 1.593, 12.306], [4.986, 7.248, 9.419], [5.63, 4.639, 11.912], [2.948, 7.02, 4.917], [8.387, 0.235, 0.166], [8.266, 12.299, 6.38], [8.378, 9.185, 0.98], [1.606, 11.553, 1.423], [6.979, 3.388, 10.308], [5.207, 9.134, 5.014], [0.202, 9.502, 6.16], [11.368, 10.959, 2.888], [1.541, 3.749, 0.446], [8.818, 4.333, 1.634], [10.323, 1.565, 3.238], [7.12, 3.391, 6.508], [4.537, 12.321, 10.708], [6.502, 3.576, 3.337], [8.255, 5.768, 4.086], [11.249, 6.467, 6.044], [3.984, 1.783, 3.548], [7.593, 5.651, 6.432], [0.682, 0.98, 9.824], [0.843, 0.903, 12.188], [6.064, 6.709, 0.692], [3.652, 3.847, 8.46], [11.612, 4.648, 10.963], [9.811, 8.021, 4.897], [3.863, 0.051, 1.708], [9.268, 3.438, 7.67], [4.049, 5.261, 10.262], [10.628, 3.744, 4.053], [11.578, 2.022, 1.208], [1.947, 6.095, 10.895], [8.708, 1.807, 10.789], [7.19, 6.86, 8.462], [11.069, 4.133, 6.299], [11.758, 8.882, 3.975], [5.707, 2.57, 8.323], [0.642, 6.871, 4.288], [1.758, 2.341, 4.48]]}}, "structure_relaxed_by_dft": {"cubic_cell_side_angstrom": 12.354, "positions_angstrom": {"N": [[2.036, 2.161, 12.184], [0.259, 3.366, 1.532], [7.594, 3.072, 2.071], [3.776, 6.337, 3.44], [6.033, 7.929, 4.115], [9.386, 4.697, 3.316], [2.872, 4.408, 1.288], [7.114, 0.365, 3.211], [3.346, 10.055, 7.564], [3.548, 8.616, 5.234], [5.34, 10.652, 4.129], [6.628, 5.301, 3.489], [1.078, 5.569, 3.118], [0.81, 4.867, 11.612], [0.64, 11.682, 2.915], [6.91, 2.794, 4.833], [7.501, 9.749, 2.515], [8.726, 7.319, 3.624], [5.97, 9.596, 6.575], [8.428, 9.057, 5.376], [4.901, 0.988, 4.803], [2.67, 11.368, 5.057], [5.387, 11.451, 1.408], [4.916, 3.06, 2.757]], "Si": [[4.367, 11.75, 5.134], [8.472, 5.056, 9.467], [2.592, 5.431, 6.949], [0.43, 3.925, 3.166], [5.037, 8.328, 11.533], [6.669, 1.047, 4.784], [9.834, 6.483, 10.917], [10.161, 12.082, 4.723], [10.484, 8.488, 9.726], [8.239, 9.051, 9.037], [7.69, 9.931, 6.724], [6.369, 11.121, 2.802], [10.055, 3.133, 12.243], [7.103, 9.571, 11.291], [1.419, 9.678, 12.295], [8.446, 6.736, 0.671], [6.239, 11.621, 12.19], [5.894, 0.157, 8.739], [1.255, 12.294, 4.512], [1.712, 2.585, 8.589], [9.25, 1.196, 8.285], [3.39, 10.079, 10.937], [11.95, 11.82, 6.2], [2.565, 5.886, 2.209], [11.62, 10.145, 11.144], [5.484, 6.592, 3.098], [1.111, 3.484, 6.502], [1.661, 7.042, 8.64], [8.177, 1.383, 2.203], [4.39, 3.483, 1.116], [4.882, 10.896, 7.233], [11.298, 0.059, 8.431], [7.609, 8.61, 3.85], [10.166, 10.77, 0.668], [2.517, 9.855, 6.018], [11.943, 7.883, 7.849], [3.262, 8.868, 8.856], [2.432, 7.562, 0.382], [3.687, 1.561, 12.275], [5.013, 7.257, 9.419], [5.621, 4.661, 11.912], [2.962, 6.985, 4.933], [8.424, 0.222, 0.139], [8.223, 12.295, 6.325], [8.402, 9.198, 1.001], [1.627, 11.533, 1.429], [6.966, 3.421, 10.317], [5.2, 9.128, 5.027], [0.19, 9.53, 6.184], [11.369, 10.918, 2.887], [1.534, 3.695, 0.424], [8.798, 4.328, 1.658], [10.314, 1.541, 3.233], [6.978, 3.46, 6.475], [4.577, 12.307, 10.704], [6.473, 3.581, 3.307], [8.238, 5.74, 4.1], [11.284, 6.474, 6.045], [3.985, 1.76, 3.51], [7.802, 5.595, 6.504], [0.478, 1.13, 9.783], [0.811, 0.858, 12.146], [6.039, 6.738, 0.682], [3.696, 3.842, 8.467], [11.443, 4.893, 11.588], [9.806, 8.012, 4.876], [3.859, 0.034, 1.68], [9.234, 3.668, 7.621], [4.033, 5.273, 10.27], [10.627, 3.711, 4.061], [11.567, 1.96, 1.212], [1.929, 6.122, 10.902], [8.672, 1.815, 10.726], [7.236, 6.884, 8.512], [11.117, 4.142, 6.289], [11.779, 8.865, 3.987], [5.721, 2.555, 8.327], [0.669, 6.855, 4.305], [1.778, 2.325, 4.412]]}}, "run_times": ["melt and quenches on learned NEPs in LAMMPS, and an anneal on PET-MAD-S 1.6, 6 runs (97 to 103 atoms): 4,462 to 6,004 s each on 4 vCPUs (AMD EPYC).", "r²SCAN+rVV10 relaxation in VASP, 6 runs (97 to 103 atoms): 453 to 1,578 s each on 16 vCPUs (AMD EPYC).", "r²SCAN response to a field in VASP, 4 runs (97 to 103 atoms): 1,270 to 3,655 s each on 16 vCPUs (AMD EPYC, Intel Xeon).", "r²SCAN response to a field in VASP (again, by damped steps, as the Born charges had missed their sum rule) (97 atoms): 4,753 s on 16 vCPUs (Intel Xeon).", "r²SCAN+rVV10 force constants in VASP, 4 runs (97 to 103 atoms): 497 to 1,031 s each on 16 vCPUs (AMD EPYC, Intel Xeon).", "r²SCAN+rVV10 elastic constants in VASP, 6 runs (97 to 103 atoms): 922 to 2,369 s each on 16 vCPUs (AMD EPYC, Intel Xeon).", "HSE06 levels in VASP, 4 runs (97 to 103 atoms): 89 to 150 s each on 16 vCPUs (AMD EPYC, Intel Xeon).", "r²SCAN optical spectrum in VASP, 4 runs (97 to 103 atoms): 512 to 931 s each on 16 vCPUs (AMD EPYC, Intel Xeon).", "r²SCAN response to a field in VASP (again, by damped steps, as the Born charges had missed their sum rule), with no result: 8,624 s on 16 vCPUs (AMD EPYC)."]}